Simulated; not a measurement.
{"material": "amorphous Ga₉₄Zn₆ oxide", "family": "amorphous oxide semiconductors", "design": {"base": "Ga", "second": "Zn", "second_percent": 6, "third": null, "third_percent": 0, "fourth": null, "fourth_percent": 0}, "nominal_atomic_percent": {"Ga": 38.06, "O": 59.51, "Zn": 2.43}, "method": "One cell of this glass, which learned potentials quenched from the melt and DFT then relaxed. One cell's values scatter about the glass's. Springs kept the hot anions from pairing. So fast a quench leaves more disorder than a real glass has, and the composition may really crystallise or unmix. VASP then calculated the cells in r²SCAN+rVV10 at one k-point, without spin. A cell counts as relaxed if no force is over 0.15 eV/Å. A learned potential proposes how the ions follow a strain or a field, and directions in which it slides are pinned. That can leave one cell's modulus a fifth too high. The moduli are Voigt's averages, an upper bound. Neighbours are counted within 1.32 times the cation's usual distance to its three nearest anions, and their means are over the cations. The mean bond length averages each kind of bond's median. The formation energy is from the elements' crystals and molecules, whose runs had their own cutoff and k-meshes, with no correction. The electrons' responses are plain r²SCAN's. The spectrum is of independent electrons on a finer mesh, with the empty bands raised by HSE06's shift. Tauc's line is fitted where α is 30,000 to 200,000 per cm, and no gap is given where it ends well below the cells' lowest transitions. The index is at 633 nm, from ε∞ in a finite field, with that spectrum's dispersion.", "check_against_measurements": {"summary": "Against measurements on dense films and bulk glasses of oxides and oxynitrides, this method's mean error, and its root-mean-square error in a change, were: density 1% low and 5% (45 cases); Young's modulus 18% low and 21% (29 cases); index 1% high and 3% (34 cases); dielectric constant κ 3% low and 37% (76 cases); Tauc gap 13% low and 23% (31 cases, and 1 with no value). Over amorphous materials of all sorts, they were 1% high and 2% for 50 bond lengths, and 1% high and 13% for 53 coordination numbers. No formation energy or thermal conductivity was compared.", "properties": {"density": {"bar": "met", "least_change_taken_as_resolved": "12%"}, "Young's modulus": {"bar": "missed, with an error in a change of 21% (23% among films), against a bar of 11% and 64% for predicting no change", "least_change_taken_as_resolved": "26%"}, "refractive index": {"bar": "missed, with an error in a change of 4.1% among films, against a bar of 3.5% and 19% for predicting no change", "least_change_taken_as_resolved": "7%"}, "dielectric constant κ": {"bar": "missed, with an error in a change of 37% (45% among films), against a bar of 15% and 90% for predicting no change", "least_change_taken_as_resolved": "57%"}, "mean bond length": {"bar": "missed, with an error in a change of 2.7% among films, against a bar of 2% and 22% for predicting no change", "least_change_taken_as_resolved": "4%"}, "mean coordination number": {"bar": "missed, with an error in a change of 13% (15% among films), against a bar of 10% and 69% for predicting no change", "least_change_taken_as_resolved": "17%"}}}, "atoms_in_the_cell": {"Ga": 38, "O": 59, "Zn": 2}, "density_g_per_cm3": 5.444, "youngs_modulus_gpa": 124.815, "mean_coordination": 4.725, "mean_bond_length_angstrom": 1.906, "formation_energy_ev_per_atom": -1.988, "bulk_modulus_gpa": 114.644, "shear_modulus_gpa": 47.331, "failures": [], "structure_from_the_learned_potential": {"cubic_cell_side_angstrom": 10.456, "positions_angstrom": {"Ga": [[8.785, 6.131, 8.505], [3.74, 6.877, 9.213], [4.451, 4.11, 8.54], [5.663, 6.221, 3.266], [4.735, 3.531, 1.445], [6.971, 1.864, 3.813], [6.64, 5.634, 0.161], [0.569, 8.82, 2.339], [1.088, 4.354, 7.529], [2.58, 0.861, 1.663], [2.138, 3.565, 3.505], [7.627, 8.457, 1.947], [0.67, 6.628, 4.477], [3.49, 5.561, 5.96], [9.466, 9.393, 5.774], [0.844, 6.73, 10.147], [1.216, 7.633, 7.313], [9.38, 4.04, 3.616], [9.531, 9.173, 9.029], [1.118, 1.548, 9.426], [6.85, 4.133, 5.754], [10.029, 1.545, 1.955], [1.789, 0.517, 6.641], [4.112, 0.5, 4.03], [2.092, 3.918, 0.151], [4.482, 1.164, 9.153], [3.407, 8.092, 3.838], [9.348, 4.213, 0.599], [8.234, 6.497, 5.195], [4.48, 9.115, 1.147], [6.422, 9.096, 4.799], [9.497, 2.124, 6.209], [4.187, 2.626, 5.981], [6.61, 8.511, 9.68], [6.751, 1.083, 1.159], [6.112, 6.533, 7.205], [4.058, 9.103, 6.936], [2.589, 6.181, 1.849]], "O": [[0.566, 3.081, 6.353], [1.63, 2.113, 0.677], [3.319, 1.025, 5.653], [4.015, 3.161, 10.168], [4.477, 9.104, 5.086], [0.86, 0.18, 2.097], [2.233, 9.167, 6.69], [5.862, 2.678, 5.161], [7.127, 7.324, 0.614], [2.929, 4.879, 7.704], [1.112, 3.36, 9.066], [7.782, 10.127, 5.676], [2.466, 0.981, 8.316], [9.74, 5.395, 4.762], [0.123, 5.865, 8.038], [1.767, 6.464, 5.988], [5.681, 5.133, 1.673], [3.107, 3.867, 5.123], [8.374, 2.873, 4.799], [0.337, 2.882, 3.146], [5.291, 4.91, 6.647], [4.351, 7.313, 7.408], [6.597, 7.897, 3.334], [1.602, 5.506, 3.315], [6.967, 5.339, 4.308], [7.905, 5.359, 6.819], [5.849, 2.319, 2.222], [4.2, 6.454, 4.469], [0.518, 5.05, 0.532], [10.031, 8.557, 7.334], [5.953, 0.296, 3.918], [3.512, 9.767, 2.687], [1.434, 7.619, 1.25], [6.847, 7.621, 5.883], [1.538, 8.24, 3.868], [2.006, 7.643, 8.957], [10.192, 0.394, 9.251], [8.195, 1.211, 2.456], [4.086, 7.366, 2.162], [9.405, 2.372, 0.373], [3.063, 4.182, 1.947], [5.31, 5.574, 9.269], [9.533, 7.85, 4.775], [4.74, 2.493, 7.742], [8.499, 4.528, 2.143], [8.176, 1.915, 7.455], [3.824, 0.305, 0.329], [4.768, 8.262, 9.966], [7.776, 9.798, 9.05], [9.636, 7.508, 9.788], [9.27, 9.004, 2.058], [3.159, 1.877, 3.115], [0.059, 0.508, 5.873], [7.236, 7.213, 8.485], [8.138, 4.878, 9.79], [5.159, 10.245, 7.883], [6.349, 9.699, 1.174], [2.828, 5.75, 10.44], [6.389, 1.583, 9.896]], "Zn": [[6.987, 0.336, 7.385], [8.395, 1.59, 9.343]]}}, "structure_relaxed_by_dft": {"cubic_cell_side_angstrom": 10.434, "positions_angstrom": {"Ga": [[8.769, 6.128, 8.485], [3.726, 6.849, 9.181], [4.466, 4.087, 8.522], [5.653, 6.201, 3.256], [4.712, 3.504, 1.451], [6.96, 1.851, 3.796], [6.632, 5.609, 0.173], [0.566, 8.805, 2.357], [1.101, 4.359, 7.497], [2.584, 0.864, 1.669], [2.125, 3.566, 3.516], [7.619, 8.439, 1.94], [0.66, 6.615, 4.479], [3.5, 5.571, 5.969], [9.439, 9.373, 5.76], [0.846, 6.728, 10.145], [1.198, 7.613, 7.309], [9.353, 4.039, 3.603], [9.501, 9.151, 9.019], [1.117, 1.55, 9.413], [6.86, 4.094, 5.752], [10.024, 1.538, 1.945], [1.781, 0.53, 6.634], [4.112, 0.503, 4.025], [2.093, 3.916, 0.148], [4.455, 1.147, 9.128], [3.401, 8.08, 3.837], [9.331, 4.196, 0.585], [8.204, 6.486, 5.174], [4.461, 9.089, 1.143], [6.408, 9.076, 4.793], [9.485, 2.119, 6.185], [4.177, 2.626, 5.969], [6.583, 8.516, 9.666], [6.748, 1.076, 1.145], [6.109, 6.499, 7.208], [4.037, 9.072, 6.928], [2.598, 6.162, 1.856]], "O": [[0.593, 3.063, 6.325], [1.61, 2.117, 0.693], [3.305, 1.024, 5.641], [3.992, 3.149, 10.148], [4.466, 9.091, 5.082], [0.874, 0.182, 2.119], [2.21, 9.149, 6.68], [5.843, 2.655, 5.135], [7.111, 7.301, 0.614], [2.937, 4.884, 7.719], [1.103, 3.36, 9.039], [7.759, 10.121, 5.668], [2.485, 0.978, 8.316], [9.714, 5.376, 4.775], [0.131, 5.862, 8.02], [1.76, 6.435, 5.989], [5.663, 5.106, 1.677], [3.096, 3.877, 5.128], [8.355, 2.868, 4.789], [0.333, 2.878, 3.143], [5.289, 4.871, 6.635], [4.325, 7.266, 7.366], [6.606, 7.867, 3.336], [1.582, 5.496, 3.313], [6.951, 5.31, 4.302], [7.886, 5.352, 6.821], [5.846, 2.306, 2.215], [4.195, 6.441, 4.462], [0.52, 5.042, 0.541], [9.98, 8.517, 7.314], [5.949, 0.276, 3.882], [3.498, 9.749, 2.684], [1.446, 7.612, 1.268], [6.823, 7.601, 5.877], [1.535, 8.231, 3.887], [2.0, 7.651, 8.951], [10.181, 0.394, 9.19], [8.191, 1.202, 2.448], [4.097, 7.351, 2.157], [9.378, 2.354, 0.36], [3.053, 4.184, 1.951], [5.32, 5.562, 9.24], [9.498, 7.846, 4.721], [4.749, 2.468, 7.723], [8.469, 4.535, 2.127], [8.141, 1.952, 7.425], [3.817, 0.304, 0.329], [4.741, 8.24, 9.934], [7.76, 9.811, 9.042], [9.608, 7.484, 9.783], [9.261, 9.024, 1.977], [3.182, 1.9, 3.107], [0.053, 0.505, 5.851], [7.23, 7.231, 8.467], [8.121, 4.855, 9.755], [5.152, 10.198, 7.879], [6.333, 9.669, 1.153], [2.828, 5.742, 10.419], [6.361, 1.593, 9.866]], "Zn": [[6.956, 0.364, 7.368], [8.368, 1.592, 9.308]]}}, "run_times": ["melt and quench on the learned potential PET-MAD-S 1.6 (with VASP's single points, to correct its pressure), 6 runs (99 to 101 atoms): 2,060 to 3,902 s each on 16 vCPUs (AMD EPYC, Intel Xeon).", "r²SCAN+rVV10 relaxation in VASP, 6 runs (99 to 101 atoms): 510 to 2,089 s each on 16 vCPUs (AMD EPYC, Intel Xeon).", "r²SCAN response to a field in VASP, 4 runs (99 to 101 atoms): 1,393 to 2,796 s each on 16 vCPUs (AMD EPYC, Intel Xeon).", "r²SCAN+rVV10 force constants in VASP, 4 runs (99 to 101 atoms): 988 to 1,737 s each on 16 vCPUs (AMD EPYC).", "r²SCAN+rVV10 elastic constants in VASP, 6 runs (99 to 101 atoms): 1,454 to 2,103 s each on 16 vCPUs (AMD EPYC, Intel Xeon).", "HSE06 levels in VASP, 4 runs (99 to 101 atoms): 243 to 575 s each on 16 vCPUs (AMD EPYC).", "r²SCAN optical spectrum in VASP, 4 runs (99 to 101 atoms): 1,157 to 3,343 s each on 16 vCPUs (AMD EPYC)."]}